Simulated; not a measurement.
{"formula": "ErMoO4Br", "space_group": "P-1", "property": "band gap", "method": {"name": "HSE06, without phonons or spin–orbit coupling", "program": "our DFT code", "known_error": "In our tests on 25 oxides of early transition metals to which it gave 2 to 4 eV, HSE06 missed the measured gap, mostly an edge of absorption, by 0.4 eV on average, and was usually too wide."}, "notes": ["Real 4f levels can lie within the gap, and absorb light below it.", "Coordinates of k are in the reciprocal axes of the conventional cell.", "The remaining notes are on the crystal's structure and ground state.", "Er is calculated as trivalent, with its 4f electrons held in the core, so their moment and levels are left out. Its PAW file is pslibrary's, regenerated with an added f projector that was set by agreement with VASP."], "caution": "The crystal's structure or ground state is in some doubt; see the notes after the results.", "structure": {"cell": {"a": 6.906, "b": 7.174, "c": 10.743, "alpha": 102.63, "beta": 107.96, "gamma": 95.22}, "sites": [["Er", "2i", 0.1217, 0.3353, 0.2341], ["Er", "2i", 0.1668, 0.0998, 0.7314], ["Mo", "2i", 0.2251, 0.817, 0.1335], ["Mo", "2i", 0.2713, 0.5849, 0.6264], ["O", "2i", 0.0898, 0.0095, 0.1841], ["O", "2i", 0.1483, 0.6289, 0.1988], ["O", "2i", 0.1562, 0.7781, 0.703], ["O", "2i", 0.1544, 0.7364, 0.9576], ["O", "2i", 0.1668, 0.5033, 0.4483], ["O", "2i", 0.2288, 0.393, 0.697], ["O", "2i", 0.463, 0.3458, 0.3318], ["O", "2i", 0.5071, 0.1088, 0.796], ["Br", "2i", 0.2363, -0.0072, 0.478], ["Br", "2i", 0.314, 0.2801, 0.0169]], "relaxed_in": "r²SCAN", "starting_structure": "a calculated one from the Materials Project"}, "values": {"band_gap_eV": 2.99, "gap_type": "indirect", "valence_top_at": "zone-boundary point k = (0, 0.5, −0.5)", "conduction_bottom_at": "zone-boundary point k = (0.5, 0, −0.5)", "least_direct_gap_eV": 3.27, "least_direct_gap_at": "zone-boundary point k = (0, 0.5, −0.5)"}, "ground_state": {"method": "r²SCAN", "program": "our DFT code", "energy_above_hull_meV_per_atom": 0, "band_gap_eV": 2.26, "magnetic_order_without_4f_moments": "none"}, "notes_on_the_results": {"notes": ["The remaining notes are on the crystal's structure and ground state.", "Learned potentials relaxed some other structures of this formula and put them higher, and DFT didn't calculate them, so one may still be lower."]}, "run_times": {"this_property": ["Our DFT code, HSE06 single point with band energies (28 atoms, 24 k-points, bands at 4 k-points): 4.8 min on 32 vCPUs (AMD EPYC)."]}}